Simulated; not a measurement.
{"formula": "Hf3Zr3FeAl2", "space_group": "P-62m", "property": "plasma frequency and Fermi velocity", "method": {"name": "r²SCAN", "program": "The DFT code and BoltzTraP2 26.3.1", "known_error": "In our tests on 28 metals, its plasma frequencies missed the measured ones by 13% in the median and were mostly too high, most of all in the magnets Fe and FeSn, at 1.7 and 2.6 times the measured."}, "notes": ["BoltzTraP2 interpolated the bands from 704 irreducible k-points. The sums over the Fermi surface are at 300 K, without spin–orbit coupling, averaged over magnetic domains. The plasma frequency is Drude's, unscreened. All electrons are taken to have one mean free path λ, which isn't calculated. Correlations that make electrons heavier are left out.", "These are the figures of the magnetic order that is given, and can change much with that order.", "The remaining notes are on the crystal's structure and ground state.", "r²SCAN puts the magnetic metals Cr, Fe and Co too low in energy beside many of their compounds, so one that has been made can seem unstable, most of all where that element is among its competing phases.", "r²SCAN can give a metal moments that are too large, or that the real one lacks, and can choose the wrong order."], "values": {"plasma_frequency_eV": 3.03, "rms_fermi_velocity_1e5_m_per_s": 2.69, "resistivity_times_mean_free_path_1e-16_ohm_m2": 17.4, "lowest_plasma_frequency_eV": 1.59, "highest_plasma_frequency_eV": 4.74, "resistivity_times_mean_free_path_along_best_axis_1e-16_ohm_m2": 8.52, "resistivity_times_mean_free_path_along_worst_axis_1e-16_ohm_m2": 36.0}, "structure": {"cell": {"a": 7.874, "c": 3.342}, "sites": [["Hf", "3f", 0.2492, 0, 0], ["Zr", "3g", 0.6037, 0, 0.5], ["Fe", "1b", 0, 0, 0.5], ["Al", "2c", "1/3", "2/3", 0]], "relaxed_in": "r²SCAN", "starting_structure": "a calculated one from the Open Quantum Materials Database"}, "ground_state": {"method": "r²SCAN", "program": "dft", "energy_above_hull_meV_per_atom": 36, "magnetic_order": "antiferromagnetic"}, "notes_on_the_results": {"notes": ["The plasma frequency is 1.59 eV in the ab plane and 4.74 along c, with a root mean square of 3.03. On their own k-mesh, these sums have 0.97 states per eV and atom at the Fermi level.", "The resistivity times λ is 36.0 × 10⁻¹⁶ Ω m² in the ab plane and 8.52 along c, with a harmonic mean of 17.4."]}, "run_times": {"this_property": ["r²SCAN single point with band energies, 8 runs (18 atoms, 360 k-points, spin-polarised): from 2.2 min (bands at 120 k-points) to 5.5 min (bands at 352 k-points) on 16 vCPUs (AMD EPYC), summing to 32 min.", "BoltzTraP2, band interpolation and Boltzmann transport, 4 runs (18 atoms, 34 bands): from 4 s (285 irreducible k-points) to 10 s (704 irreducible k-points) on 4 vCPUs (AMD EPYC), summing to 24 s.", "Together these used 8.7 vCPU-hours."]}}